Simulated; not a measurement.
{"formula": "C11H14N4O9Zn", "space_group": "P-1", "property": "spin–orbit splittings at the band edges", "method": {"name": "r²SCAN with spin–orbit coupling", "program": "dft", "known_error": "In our tests on 11 semiconductors with no atom heavier than tellurium, r²SCAN's split-off energies were typically 5% under the measured ones (in Carrier and Wei, arXiv:cond-mat/0403409), while its gaps are usually too narrow, and its spin splittings have had only one test against measurement (Sakano et al., arXiv:1205.3005)."}, "notes": ["The bands, and so the gap, were made self-consistent with spin–orbit coupling, with no atom moved.", "The crystal has an inversion, which with time reversal keeps every level twofold, so no band's spins are split.", "Coordinates of k are in the reciprocal axes of the conventional cell.", "The remaining notes are on the crystal's structure and ground state.", "The gap in r²SCAN+rVV10 is typically 20 to 30% too narrow, by our tests."], "values": {"r²SCAN_gap_without_the_coupling_eV": 2.9, "r²SCAN_gap_with_the_coupling_eV": 2.9, "valence_top_at": "zone-boundary point k = (0, 0, 0.5)", "conduction_bottom_at": "zone-boundary point k = (0, 0, 0.5)", "valence_spin_splitting_meV": 0, "valence_spin_splitting_coefficient_α_eV_Å": 0, "conduction_spin_splitting_meV": 0, "conduction_spin_splitting_coefficient_α_eV_Å": 0}, "structure": {"cell": {"a": 7.525, "b": 9.688, "c": 11.354, "alpha": 84.47, "beta": 70.04, "gamma": 71.88}, "sites": [["Zn", "2i", 0.2336, 0.4838, 0.3525], ["C", "2i", 0.0044, 0.7573, 0.4001], ["C", "2i", 0.1112, 0.5365, 0.7118], ["C", "2i", 0.1407, 0.1062, 0.5345], ["C", "2i", 0.1613, 0.3745, 0.1407], ["C", "2i", 0.1832, 0.0851, 0.4072], ["C", "2i", 0.2325, 0.9979, 0.6034], ["C", "2i", 0.3161, 0.9548, 0.3496], ["C", "2i", 0.3628, 0.9245, 0.2155], ["C", "2i", 0.3704, 0.8701, 0.5456], ["C", "2i", 0.4101, 0.8486, 0.4185], ["C", "2i", 0.4845, 0.7607, 0.6163], ["O", "2i", 0.0076, 0.8029, 0.0672], ["O", "2i", 0.053, 0.6478, 0.4674], ["O", "2i", 0.0751, 0.7545, 0.2834], ["O", "2i", 0.2633, 0.0256, 0.1562], ["O", "2i", 0.272, 0.9481, 0.9361], ["O", "2i", 0.3893, 0.3516, 0.4465], ["O", "2i", 0.4551, 0.535, 0.2171], ["O", "2i", 0.4594, 0.7827, 0.7281], ["O", "2i", 0.4867, 0.8127, 0.1631], ["N", "2i", -0.0089, 0.6305, 0.893], ["N", "2i", 0.0882, 0.4337, 0.2565], ["N", "2i", 0.1655, 0.5744, 0.7984], ["N", "2i", 0.3515, 0.3344, 0.0707], ["H", "2i", 0.0095, 0.3174, 0.0318], ["H", "2i", 0.0264, 0.7795, 0.1493], ["H", "2i", 0.1125, 0.1695, 0.354], ["H", "2i", 0.114, 0.8451, 0.0186], ["H", "2i", 0.1817, 0.0419, 0.9211], ["H", "2i", 0.2151, 0.4859, 0.6242], ["H", "2i", 0.1972, 0.0152, 0.7026], ["H", "2i", 0.2968, 0.9908, 0.0691], ["H", "2i", 0.347, 0.8984, 0.8544], ["H", "2i", 0.4004, 0.2699, 0.9938], ["H", "2i", 0.4415, 0.6377, 0.2018], ["H", "2i", 0.4482, 0.3322, 0.1149], ["H", "2i", 0.4028, 0.5141, 0.7919], ["H", "2i", 0.5165, 0.7493, 0.3725]], "relaxed_in": "r²SCAN+rVV10", "starting_structure": "a measured one from the Crystallography Open Database"}, "ground_state": {"method": "r²SCAN+rVV10", "program": "dft", "energy_above_hull_meV_per_atom": 144, "magnetic_order": "none"}, "notes_on_the_results": {"notes": ["Without the coupling, neither edge is a threefold level that lies clear of the other bands, so no split-off energy is given.", "The remaining notes are on the crystal's structure and ground state.", "Its volume ends 7% smaller than in the measured structure from which it began. The calculation leaves out thermal and zero-point expansion."]}, "run_times": {"this_property": ["r²SCAN single point, 2 runs (78 atoms): 10 s (12 k-points) and 26 s (60 k-points) on 16 vCPUs (AMD EPYC).", "r²SCAN single point with band energies, 2 runs (78 atoms, 12 k-points): 21 s (bands at 32 k-points) and 46 s (bands at 95 k-points) on 16 vCPUs (AMD EPYC).", "r²SCAN+SOC single point with band energies (78 atoms, 12 k-points, with a search for the band edges over many further k-points): 55 s on 16 vCPUs (AMD EPYC).", "Together these used 42 vCPU-minutes."]}}